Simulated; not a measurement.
{"formula": "V2NiRh3", "space_group": "Cmmm", "property": "surface energy and work function", "of": {"face": "(0 1 0)", "terminations": ["NiRh, with VRh at 1.87 Å beneath it as cut", "VRh, with VRh at 1.97 Å beneath it as cut"]}, "method": {"name": "r²SCAN on a slab", "program": "dft", "known_error": "In our r²SCAN tests on four faces of Fe and Ni, work functions were 0.25 to 1.0 eV too low, and Fe's mean surface energy matched measurement; other magnets' are untested."}, "notes": ["The slab was started in the crystal's magnetic order, and no other was tried at the face.", "The surface stress is rough: in our test on one face of a metal, it went from 0.8 to 1.9 N/m with the mesh and the thickness.", "The moments are sizes, for each element's outermost atoms, however deep those lie. Each is within a sphere whose radius is about 0.4 of its atom's shortest bond, so a change in that bond at the face changes the value by that alone.", "The cut breaks 14.7 Ni–Rh (2.61 Å), 14.7 Rh–Rh (2.69 Å), 14.7 V–Ni (2.65 Å) and 14.7 V–Rh (2.57 Å) bonds per nm², for the two new faces together.", "The slab's two sides differ, so its energy and stress are their means, and any pair of numbers is in the order of the terminations.", "The slab is bare and stoichiometric. A learned potential (PET-OMat) chose its cut and starting positions, from which r²SCAN relaxed it, with its middle held. A reconstruction may have been missed, and no other thickness was tried.", "The remaining notes are on the crystal's structure and ground state.", "r²SCAN can give a metal moments that are too large, or that the real one lacks, and can choose the wrong order."], "structure": {"cell": {"a": 3.816, "b": 11.431, "c": 3.57}, "sites": [["V", "4i", 0, 0.3386, 0], ["Ni", "2a", 0, 0, 0], ["Rh", "2c", 0.5, 0, 0.5], ["Rh", "4j", 0, 0.1662, 0.5]], "relaxed_in": "r²SCAN", "starting_structure": "a calculated one from the Alexandria database", "slab": {"atoms": 12, "thickness_A": 11.4, "surface_cell": {"a": 3.57, "b": 3.82, "gamma": 90.0}}}, "values": {"mean_surface_energy_J_per_m2": 2.56, "work_function_eV": [4.55, 4.42], "mean_tensile_surface_stress_averaged_over_directions_N_per_m": 2.3, "outer_atoms_move_out_from_slab_middle_A": [{"Ni": -0.13, "Rh": -0.06}, {"Rh": -0.04, "V": -0.01}], "moment_within_spheres_of_topmost_atoms_μB": [{"V": 0.19}, {"V": 1.79}], "their_moment_within_spheres_in_the_crystal_μB": [{"V": 0.82}, {"V": 0.82}]}, "ground_state": {"method": "r²SCAN", "program": "dft", "energy_above_hull_meV_per_atom": 5, "magnetic_order": "ferrimagnetic"}, "run_times": {"this_property": ["The learned potential PET-OMat, first guess at the structure, which DFT may not use (6 atoms): 8 s on 4 vCPUs (AMD EPYC).", "The learned potential PET-OMat, screening and relaxations of candidate slabs, 3 runs (at most 96 atoms): from 34 s (1 face) to 2.8 min (13 faces) on 16 vCPUs (AMD EPYC), summing to 4.0 min.", "r²SCAN relaxation in a fixed cell, 4 runs (spin-polarised, cell with vacuum): from 67 s (12 atoms, 110 k-points, 5 steps) to 2.4 min (30 atoms, 42 k-points, 5 steps) on 16 vCPUs (Intel Xeon), summing to 7.4 min.", "r²SCAN single point, 8 runs (spin-polarised): from 25 s (6 atoms, 2,592 k-points) to 3.0 min (30 atoms, 88 k-points, cell with vacuum) on 16 vCPUs, summing to 14 min.", "Together these used 6.7 vCPU-hours.", "These runs were for 4 cuts of its faces together."]}}